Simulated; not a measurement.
{"formula": "Sr2MgZn3Si4", "space_group": "P-4m2", "property": "optical response and colour of a metal", "method": {"name": "r²SCAN", "program": "dft", "known_error": "In our tests on 21 metals, its reflectance near 633 nm missed the measured one by 4 percentage points in the median, but by 19 to 28 in copper, TiN and AuAl₂, and in an earlier test by 38 in VN."}, "notes": ["The spectrum is that of independent particles, without local fields or spin–orbit coupling. The free electrons' damping isn't calculated, but taken as 0.1 eV. The transitions between bands are smeared by 0.1 eV, and their lifetimes, which would smooth peaks and dips, are left out.", "A reflectance is a flat surface's at normal incidence, and the colour is that of its mirror reflection in daylight. They and ε are means over polarisations. The film is free-standing and has that mean ε, and the sunlight is AM1.5G. The sphere is far smaller than the wavelength, and a value for a range is a mean over photon energy.", "The lowest plasmon is taken as the first energy at which ε₁ rises through zero with an ε₂ under 2, or under 5 if that zero is sharp. The strongest peak of energy loss can lie far higher. Over 8 eV ε₁ often grazes zero, so the plasmon can be many eV wide, and another zero could have counted. Its energy hasn't been tested against measurement."], "values": {"unscreened_plasma_energy_of_free_electrons_eV": 4.62, "least_unscreened_plasma_energy_over_polarisations_eV": 1.54, "polarisation_of_plasmon_and_onset": "across c", "lowest_plasmon_eV": 13.57, "interband_onset_eV": null, "reflectance_percent": {"450 nm": 52, "550 nm": 44, "633 nm": 44, "650 nm": 44}, "permittivity_at_633_nm": {"ε1": 11, "ε2": 15}, "interband_ε2": {"0.5 eV": 25, "0.75 eV": 13, "1 eV": 9.7, "1.25 eV": 8.3, "1.5 eV": 8.6, "2 eV": 15, "3 eV": 23, "5 eV": 7.2}, "colour_CIELAB": {"L*": 73, "a*": 1, "b*": -8, "C*": 8}, "sunlight_absorbed_by_an_opaque_piece_percent": 48, "daylight_through_a_10_nm_film_percent": 25, "width_of_hyperbolic_range_eV": 0.43, "absorption_of_a_small_sphere_in_water_um2_per_um3": {"400 to 700 nm": 10, "700 to 1350 nm": 7.3}, "mean_interband_ε2_from_800_to_2500_nm": 11}, "structure": {"cell": {"a": 4.306, "c": 10.721}, "sites": [["Sr", "2g", 0, 0.5, 0.257], ["Mg", "1a", 0, 0, 0], ["Zn", "1b", 0.5, 0.5, 0], ["Zn", "2g", 0, 0.5, 0.6293], ["Si", "1c", 0.5, 0.5, 0.5], ["Si", "1d", 0, 0, 0.5], ["Si", "2g", 0, 0.5, 0.8583]], "relaxed_in": "r²SCAN", "starting_structure": "a calculated one from the Alexandria database"}, "ground_state": {"method": "r²SCAN", "program": "dft", "energy_above_hull_meV_per_atom": 49, "magnetic_order": "none"}, "notes_on_the_results": {"notes": ["The free electrons' plasma energy is 4.62 eV (5.6 across c and 1.5 along c). The plasmon is given for light polarised across c, where the crystal conducts best. That polarisation's ε₁ first rises through zero at 1.50 eV, but with an ε₂ of 9.5 that is too damped to count as a plasmon. The lowest zero that is sharp, or has little loss, is the plasmon at 13.57 eV.", "Up to 8 eV, the mean ε₂ of the transitions between bands has a local peak of 23 at 2.9 eV. For light polarised across c, the ε₂ of the transitions between bands is already over 1 at 0.3 eV, the lowest energy that is looked at, so no onset is given. A clear window, in which it stays under 1 just above the plasmon, is looked for only where the plasmon lies under 5 eV.", "At 633 nm, by axis, ε is 5.0 + 12i across c and 23 + 22i along c. Depending on the polarisation, it reflects 40% across c and 52% along c, a contrast of 12 points.", "Between 0.5 and 5 eV, a small sphere of it in water absorbs with its most prominent peak at 1.44 eV, where its cross-section for each volume is 11 μm² per μm³ and ε is −2.0 + 9.3i for the polarisation that absorbs most. By 5 eV that cross-section has risen further, to 67. The sphere's plasmon needs ε₁ near −3.5 and a small ε₂.", "From 0.71 eV to 1.14 eV the crystal is hyperbolic: ε₁ is negative for one polarisation and positive for another, and in both larger in size than ε₂. The loss matters least at 0.88 eV, where ε is −29 + 17i across c and 13 + 7.7i along c. Its lower end is set by the positive ε₁, and just beyond it ε is 11 + 11i along c. Its upper end is set by the negative ε₁, and just beyond it ε is −12 + 12i across c."]}, "run_times": {"this_property": ["r²SCAN single point with independent-particle optics (10 atoms, 294 k-points, 147-point k-mesh for the optics, 110 bands, k·p interpolation between the k-points): 73 s on 4 vCPUs (AMD EPYC)."]}}